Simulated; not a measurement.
{"material": "amorphous SiO₂/largely crystalline HfO₂ with an oxide layer of 75% Sn and 25% Ti", "family": "dipole layers between amorphous silica and largely crystalline hafnia", "design": {"dopant": "Ti", "codopant": "Sn", "share": 75}, "added_cations_1e14_per_cm2": {"Sn": 5.44, "Ti": 1.81}, "method": "Learned potentials made this structure. NEP89 quenched the two films, and PET-MAD relaxed them, and then, with every mass set to 25 u, melted the middle of the stack at 5000 K, held it at 3200 K for 4.5 ps, cooled it to 1400 K in 9 ps and then to 100 K, and relaxed it. r²SCAN at 500 eV (PAW, Γ point, dipole correction) then relaxed it for up to 12 steps, towards 0.12 eV/Å. Atoms tagged 0 stayed where the potentials put them, and those tagged 2 moved as one body. The undoped stacks' and crystalline oxides' values were calculated beforehand in the DFT code, with the same PAW files. A threshold shift is the vacuum step of a blank, which is the same stack with a layer of HfO₂, less this stack's.", "check_against_measurements": "This method missed its check: for six elements, differences between mean shifts were 0.32 V off, where 0.25 was allowed and predicting no change gives 0.44. That supports a large change's direction, and not its size. The other quantities are unchecked. No measured shift was compared for Sn. Measured with Ti alone, in other stacks: about +0.25 V for 1 nm of its oxide (Maeng et al., Applied Physics Letters 96, 082905, 2010).", "limits": "There is no silicon channel, gate metal or fixed charge, and the layer was put at the interface by hand. The potentials have no explicit long-range electrostatics. PET-MAD's energies favour large dipoles more than r²SCAN's do, so it probably exaggerates differences between layers. The slab's free faces can set its gap. The melt's height is fixed by an assumed volume for each oxide, which the added thickness mostly repeats.", "note": "This is one small glass. Its step scatters from glass to glass by 0.6 to 1.2 V, depending on the layer, so only the mean of many is a prediction. A state's shares are as the DFT code divides it among the atoms, and another division would give other shares.", "zero_of_the_shifts": "The blank only adds HfO₂ to HfO₂, which should shift nothing, yet its vacuum step lies 0.26 ± 0.05 V from that of the stack with no layer, for an unknown cause. So the zero of these shifts is unsure by about that much, and those from the blank were mostly more negative than the measured ones. This layer's mean shift is negative from the blank and positive from the stack with no layer, so the calculation doesn't show which way it moves a threshold.", "threshold_shift_of_all_cells_V": {"mean": -0.177, "standard_error": 0.064, "cells": 120, "mean_from_the_stack_with_no_layer": 0.059}, "r2SCAN": {"vacuum_step_hafnia_less_silica_eV": -1.671, "slab_gap_eV": 3.094, "highest_filled_state_shares": {"Si": 0.0, "O": 0.95, "Hf": 0.04, "Sn": 0.0, "Ti": 0.0}, "lowest_empty_state_shares": {"Si": 0.01, "O": 0.31, "Hf": 0.05, "Sn": 0.11, "Ti": 0.52}, "threshold_shift_V": -0.351, "largest_force_left_eV_per_angstrom": 0.299, "dopants": {"Sn": {"effective_coordination_number": 4.29, "oxygen_bond_angstrom": 1.987, "share_of_its_oxygens_on_Si": 0.52, "share_of_its_oxygens_on_Hf": 0.52}, "Ti": {"effective_coordination_number": 4.58, "oxygen_bond_angstrom": 1.923, "share_of_its_oxygens_on_Si": 0.1, "share_of_its_oxygens_on_Hf": 0.9}}, "Si_O_Si_bridges": 40, "oxygens_on_one_Si": 17, "O_O_bonds": 0}, "structure_from_the_learned_potentials": {"cell_angstrom": [10.5, 10.5, 29.0], "elements": "Si O Si O Si O Si Si O O O Si O Si O O O Si O O O O Si O Si O O O O Si O O O O O O Si Si Si Si Si O O O O O Si O O O O O O O O O Si O O O Si Si O O O Si O Si O O Si Si O O Hf Hf O O Hf O Hf O O O O Hf Hf O Hf O Hf O O Hf O O O O O Hf O Hf O O O O Hf O O O O Hf O O Hf O O Hf Hf O O Hf O Hf Hf O Hf O O O Hf O O O Hf O O O O O O Hf Hf O Sn O O Sn Ti O O Sn O O O O Ti O Sn O O O Sn O O Sn O O", "tags": "010100001111110111111101100110010010111010000111100000100001010011010010121221122121122112221112211121211111221211112211122212121221221222121222111111111111111111111111", "positions_angstrom": [[3.743, 9.258, 7.144], [6.43, 2.322, 10.818], [0.996, 9.025, 6.303], [4.034, 1.404, 10.582], [5.669, 6.847, 7.311], [3.729, 0.395, 7.358], [1.188, 6.043, 5.984], [9.689, 3.949, 5.752], [6.091, 3.214, 13.379], [1.418, 8.588, 12.771], [6.858, 4.62, 19.657], [8.636, 0.34, 8.878], [1.281, 7.854, 10.201], [4.029, 4.948, 11.96], [6.398, 7.084, 8.736], [0.266, 5.454, 16.914], [2.245, 5.505, 14.769], [7.146, 3.027, 12.133], [0.054, 4.592, 9.837], [8.355, 9.136, 8.704], [8.966, 4.243, 14.978], [1.641, 2.48, 10.605], [3.985, 4.706, 6.105], [2.711, 5.7, 11.334], [2.47, 1.133, 10.844], [5.349, 4.508, 5.179], [6.988, 3.467, 7.013], [9.033, 0.592, 10.432], [2.374, 0.6, 12.38], [10.188, 5.199, 8.418], [9.614, 4.097, 7.379], [9.752, 8.868, 11.494], [8.946, 6.193, 8.702], [3.477, 3.138, 6.343], [10.427, 6.394, 11.993], [4.702, 2.614, 8.425], [2.255, 3.962, 14.226], [5.941, 6.908, 13.759], [4.991, 2.613, 10.077], [4.295, 1.884, 7.041], [6.559, 9.805, 13.591], [2.595, 9.152, 5.995], [4.532, 5.652, 7.355], [8.241, 4.316, 5.047], [0.747, 9.041, 7.914], [4.623, 4.091, 10.704], [0.518, 7.885, 11.621], [7.809, 7.452, 10.725], [0.996, 8.279, 16.697], [8.18, 1.117, 6.008], [0.695, 7.567, 5.636], [9.844, 1.242, 8.018], [0.072, 10.287, 5.815], [0.232, 5.026, 5.166], [1.86, 10.429, 9.925], [2.716, 5.594, 5.58], [6.854, 4.629, 5.861], [5.634, 1.477, 6.228], [7.288, 1.22, 8.419], [5.755, 8.44, 13.238], [9.772, 1.103, 6.367], [9.157, 10.329, 11.861], [5.046, 8.304, 6.808], [3.22, 8.6, 8.538], [3.273, 3.825, 12.906], [7.954, 7.508, 9.126], [6.85, 6.189, 6.371], [1.778, 8.998, 9.172], [0.929, 5.877, 7.595], [10.278, 2.436, 5.568], [1.365, 10.162, 13.207], [7.044, 1.832, 6.923], [7.369, 9.615, 14.998], [2.975, 3.009, 21.94], [7.851, 0.284, 16.47], [1.726, 6.501, 23.527], [5.83, 4.755, 23.951], [5.458, 0.469, 13.701], [2.421, 2.323, 16.72], [0.58, 4.752, 23.953], [1.727, 3.003, 23.527], [9.201, 1.363, 15.581], [8.225, 3.002, 21.941], [1.786, 4.57, 20.295], [1.048, 6.676, 19.076], [9.638, 8.251, 22.423], [6.977, 3.003, 23.527], [1.764, 1.496, 20.103], [0.343, 4.715, 18.878], [0.582, 8.252, 23.947], [4.389, 8.255, 22.422], [5.504, 10.005, 22.137], [5.822, 6.732, 18.418], [9.773, 2.661, 14.224], [4.148, 2.851, 18.137], [0.582, 1.254, 23.95], [8.224, 6.506, 21.94], [9.187, 3.526, 18.102], [10.348, 0.358, 12.934], [2.677, 10.109, 19.912], [3.023, 4.757, 23.899], [5.282, 4.72, 18.313], [0.252, 6.5, 22.137], [4.279, 4.83, 20.216], [9.216, 8.185, 20.213], [6.138, 9.682, 17.422], [8.009, 10.066, 19.826], [9.19, 1.269, 20.33], [0.255, 3.004, 22.137], [2.973, 10.002, 21.939], [3.367, 5.797, 17.84], [9.639, 4.751, 22.424], [1.832, 10.185, 14.73], [3.623, 9.979, 18.166], [5.073, 0.921, 18.098], [6.968, 1.254, 19.031], [8.274, 1.257, 23.898], [1.726, 10.002, 23.524], [7.53, 6.771, 19.848], [4.27, 1.201, 20.155], [1.426, 0.648, 17.159], [9.64, 1.254, 22.423], [5.831, 1.253, 23.952], [6.975, 6.504, 23.526], [8.184, 2.993, 19.792], [3.024, 8.253, 23.897], [10.309, 8.212, 18.403], [3.023, 1.255, 23.892], [3.642, 8.208, 20.276], [8.271, 4.754, 23.895], [4.389, 4.755, 22.424], [9.436, 4.625, 20.348], [8.274, 8.254, 23.899], [8.223, 10.005, 21.942], [2.91, 6.356, 19.864], [5.503, 3.004, 22.138], [2.974, 6.504, 21.94], [5.832, 8.256, 23.95], [0.98, 9.375, 19.36], [0.25, 10.002, 22.137], [3.639, 3.317, 15.259], [4.391, 1.253, 22.421], [6.977, 10.004, 23.528], [5.503, 6.506, 22.136], [8.59, 4.942, 16.757], [3.43, 8.101, 16.312], [8.871, 9.733, 17.974], [1.312, 4.305, 11.257], [2.384, 9.851, 16.432], [7.521, 6.534, 13.628], [0.8, 3.864, 13.122], [5.185, 2.088, 14.769], [5.004, 5.948, 12.792], [6.652, 4.532, 16.917], [5.662, 6.83, 15.358], [7.695, 10.128, 12.48], [2.76, 2.89, 19.913], [1.636, 3.295, 18.25], [8.437, 6.136, 11.974], [1.271, 2.905, 15.162], [8.694, 6.544, 18.15], [7.686, 4.438, 11.516], [5.302, 7.964, 16.941], [8.488, 2.302, 12.724], [6.728, 8.554, 20.047], [2.013, 6.512, 16.439], [3.866, 0.896, 16.201], [6.325, 1.66, 16.409]]}, "structure_after_r2SCAN": {"cell_angstrom": [10.5, 10.5, 29.0], "elements": "Si O Si O Si O Si Si O O O Si O Si O O O Si O O O O Si O Si O O O O Si O O O O O O Si Si Si Si Si O O O O O Si O O O O O O O O O Si O O O Si Si O O O Si O Si O O Si Si O O Hf Hf O O Hf O Hf O O O O Hf Hf O Hf O Hf O O Hf O O O O O Hf O Hf O O O O Hf O O O O Hf O O Hf O O Hf Hf O O Hf O Hf Hf O Hf O O O Hf O O O Hf O O O O O O Hf Hf O Sn O O Sn Ti O O Sn O O O O Ti O Sn O O O Sn O O Sn O O", "tags": "010100001111110111111101100110010010111010000111100000100001010011010010121221122121122112221112211121211111221211112211122212121221221222121222111111111111111111111111", "positions_angstrom": [[3.743, 9.258, 7.144], [6.421, 2.223, 10.696], [0.996, 9.025, 6.303], [4.021, 1.33, 10.591], [5.669, 6.847, 7.311], [3.729, 0.395, 7.358], [1.188, 6.043, 5.984], [9.689, 3.949, 5.752], [6.06, 3.065, 13.239], [1.378, 8.636, 12.774], [6.406, 3.95, 19.209], [8.631, 0.329, 8.85], [1.27, 7.779, 10.209], [3.978, 4.782, 11.931], [6.398, 7.084, 8.736], [-0.052, 4.979, 16.518], [2.185, 5.029, 14.517], [7.138, 2.846, 12.018], [-0.011, 4.618, 9.865], [8.342, 9.123, 8.71], [8.641, 3.901, 14.642], [1.667, 2.402, 10.347], [3.985, 4.706, 6.105], [2.678, 5.57, 11.32], [2.446, 1.078, 10.818], [5.349, 4.508, 5.179], [6.988, 3.467, 7.013], [9.038, 0.616, 10.379], [2.226, 0.702, 12.412], [10.188, 5.199, 8.418], [9.614, 4.097, 7.379], [9.764, 8.917, 11.401], [8.946, 6.193, 8.702], [3.477, 3.138, 6.343], [10.398, 6.434, 12.082], [4.702, 2.614, 8.425], [2.112, 3.496, 13.988], [5.898, 6.723, 13.705], [4.964, 2.54, 10.049], [4.295, 1.884, 7.041], [6.446, 9.585, 13.336], [2.595, 9.152, 5.995], [4.532, 5.652, 7.355], [8.241, 4.316, 5.047], [0.747, 9.041, 7.914], [4.649, 4.027, 10.659], [0.476, 7.897, 11.618], [7.825, 7.354, 10.735], [0.774, 7.786, 16.416], [8.18, 1.117, 6.008], [0.695, 7.567, 5.636], [9.844, 1.242, 8.018], [0.072, 10.287, 5.815], [0.232, 5.026, 5.166], [1.854, 10.319, 9.995], [2.716, 5.594, 5.58], [6.854, 4.629, 5.861], [5.634, 1.477, 6.228], [7.288, 1.22, 8.419], [5.653, 8.2, 13.066], [9.772, 1.103, 6.367], [9.047, 10.331, 11.789], [5.046, 8.304, 6.808], [3.22, 8.6, 8.538], [3.194, 3.53, 12.696], [7.954, 7.495, 9.135], [6.85, 6.189, 6.371], [1.768, 8.929, 9.181], [0.929, 5.877, 7.595], [10.278, 2.436, 5.568], [1.245, 10.196, 13.219], [7.044, 1.832, 6.923], [7.303, 9.418, 14.711], [2.5, 2.363, 21.531], [7.707, -0.056, 16.267], [1.251, 5.855, 23.118], [5.355, 4.11, 23.542], [5.341, 0.255, 13.412], [2.132, 1.549, 16.333], [0.105, 4.106, 23.544], [1.252, 2.358, 23.118], [9.073, 1.103, 15.479], [7.75, 2.357, 21.532], [1.313, 3.871, 19.828], [0.567, 5.993, 18.751], [9.163, 7.606, 22.014], [6.502, 2.358, 23.118], [1.342, 0.811, 19.845], [-0.082, 4.031, 18.352], [0.107, 7.606, 23.538], [3.914, 7.61, 22.013], [5.029, 9.359, 21.728], [5.382, 6.092, 18.16], [9.619, 2.329, 14.057], [3.71, 2.234, 17.748], [0.107, 0.608, 23.541], [7.749, 5.861, 21.531], [8.662, 3.01, 17.626], [10.216, 0.319, 12.937], [2.292, 9.443, 19.432], [2.548, 4.111, 23.49], [4.781, 4.108, 17.948], [-0.223, 5.854, 21.728], [3.802, 4.187, 19.838], [8.751, 7.54, 19.792], [6.077, 9.21, 17.224], [7.592, 9.426, 19.408], [8.765, 0.635, 19.932], [-0.22, 2.358, 21.728], [2.498, 9.357, 21.53], [2.946, 5.225, 17.509], [9.164, 4.106, 22.015], [1.547, 10.279, 14.806], [3.629, 8.966, 17.809], [4.786, 0.322, 17.779], [6.625, 0.733, 18.665], [7.799, 0.611, 23.489], [1.25, 9.356, 23.115], [7.085, 6.136, 19.475], [3.86, 0.497, 19.68], [1.638, -0.181, 17.43], [9.164, 0.608, 22.014], [5.356, 0.608, 23.543], [6.5, 5.859, 23.117], [7.779, 2.401, 19.405], [2.549, 7.608, 23.488], [9.936, 7.578, 18.053], [2.548, 0.61, 23.483], [3.214, 7.548, 19.9], [7.796, 4.109, 23.486], [3.914, 4.109, 22.014], [9.035, 4.001, 19.911], [7.799, 7.608, 23.49], [7.748, 9.36, 21.532], [2.414, 5.719, 19.506], [5.028, 2.358, 21.729], [2.499, 5.858, 21.531], [5.357, 7.611, 23.541], [0.598, 8.57, 19.182], [-0.225, 9.357, 21.728], [3.394, 2.657, 14.965], [3.916, 0.608, 22.012], [6.502, 9.358, 23.119], [5.028, 5.86, 21.727], [7.951, 4.459, 16.366], [3.19, 7.502, 15.844], [8.678, 9.219, 17.653], [1.328, 4.151, 11.138], [2.315, 9.174, 16.19], [7.477, 6.342, 13.554], [0.69, 3.52, 12.899], [5.166, 1.853, 14.515], [4.934, 5.707, 12.838], [6.036, 3.955, 16.4], [5.731, 6.693, 15.314], [7.571, 9.903, 12.226], [2.256, 2.222, 19.509], [1.152, 2.515, 17.785], [8.462, 5.99, 11.927], [1.058, 2.52, 14.924], [8.208, 5.985, 17.713], [7.867, 4.214, 11.519], [4.951, 7.58, 16.915], [8.331, 1.886, 12.571], [6.292, 7.921, 19.671], [1.669, 5.981, 16.106], [3.713, 0.188, 15.975], [6.104, 1.228, 16.167]]}, "run_times": ["melt and quench of 2 cells with the learned potential PET-MAD, 64 runs (168 atoms): 2,033 to 5,583 s each on 4 vCPUs (AMD EPYC, Intel Xeon).", "r²SCAN relaxation, 127 runs (168 atoms): 109 to 1,089 s each on 16 vCPUs (AMD EPYC, Intel Xeon).", "HSE06 single point, 3 runs (168 atoms): 490 to 1,494 s each on 16 vCPUs (AMD EPYC, Intel Xeon)."]}